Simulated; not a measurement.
{"formula": "Mg4RhAu", "space_group": "C2/m", "property": "orbital make-up of the electronic states", "method": {"name": "r²SCAN, with Löwdin's projections of the states", "program": "our DFT code", "known_error": "In our tests on 61 crystals, our DFT code and VASP agreed within 0.05 eV on a centre and 1 point on a share nine times in ten, but another choice of orbitals often changes a share by 10 to 60% of itself, and typically moves a centre by 0.1 eV, or by 0.3 for an early metal's d and 0.7 for a metal's p."}, "notes": ["Our DFT code projects the states on free atoms' orbitals, made orthogonal by Löwdin's method, and our own script averages over energy, so counts and shares are approximate.", "A shell's centre is the mean energy of the middle 80% of its filled states, over all its element's atoms, and its marks are the means around their 10% and 90% points. Its count includes its share of the bonds, so a formally empty shell has one too.", "Energies are from the Fermi level, and states are counted down to −12 eV. A shell may have gaps between its marks, so its centre is a mean and needn't be a level. Weight in a distant band can pull a mark far out, and the centre too.", "Densities of states are of both spins, and are converged to about 5%, except beside narrow peaks and in dips. Those at the Fermi level are averaged over about 0.1 eV, so beside a steep edge they take in its tail.", "These states are calculated without spin–orbit coupling, which would split Au 5d."], "caution": "Some of these results are doubtful; see the notes after them.", "structure": {"cell": {"a": 10.507, "b": 3.265, "c": 6.556, "beta": 108.23}, "sites": [["Mg", "4i", 0.3524, 0, 0.6877], ["Mg", "4i", 0.3533, 0, 0.1653], ["Rh", "2a", 0, 0, 0], ["Au", "2c", 0, 0, 0.5]], "relaxed_in": "r²SCAN", "starting_structure": "a calculated one from the Alexandria database"}, "values": {"filled_shells": {"Rh 4d": {"electrons_per_atom": 9.0, "centre_eV": -2.16, "lower_mark_eV": -3.3, "upper_mark_eV": -1.1}, "Au 5d": {"electrons_per_atom": 9.8, "centre_eV": -5.21, "lower_mark_eV": -5.9, "upper_mark_eV": -4.1}}, "states_at_the_fermi_level_per_eV_per_atom": 0.3, "mean_states_per_eV_per_atom_in_ranges_from_the_fermi_level": {"−1.5 to 0 eV": 0.43, "−0.3 to 0 eV": 0.35, "0 to 0.3 eV": 0.3, "0 to 1.5 eV": 0.3}, "shares_at_the_fermi_level_percent": {"Rh 4d": 22, "Au 5d": 3, "the rest": 75}, "states_at_the_fermi_level_per_eV_per_atom_of_its_element": {"Rh 4d": 0.41, "Au 5d": 0.052}}, "ground_state": {"method": "r²SCAN", "program": "our DFT code", "energy_above_hull_meV_per_atom": 37, "magnetic_order": "none"}, "notes_on_the_results": {"notes": ["Within 1.5 eV of the Fermi level the density of states, per eV and atom and averaged over about 0.1 eV, is highest (1.03) at the lower end of that range. Within 1.5 eV of the Fermi level it is lowest (0.28) at +0.85 eV.", "The rest of the states lies in shells that aren't named, such as most elements' outer s, or in no orbital, as between the atoms. At the Fermi level it is so large that the named shells are a poor description. Most metals' empty p shells aren't projected on, so their neighbours' counts and shares take in part of that weight."]}, "run_times": {"this_property": ["Our DFT code, r²SCAN single point with density of states (6 atoms, 726 k-points, 4,851-point k-mesh for the density of states): 28 s on 16 vCPUs (AMD EPYC)."]}}